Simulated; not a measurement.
{"material": "amorphous Zn₇₁Ge₁₅W₁₄ oxide", "nominal_atomic_percent": {"Ge": 6.17, "O": 58.85, "W": 5.76, "Zn": 29.22}, "how_its_cells_were_made": "The learned potential PET-MAD-S 1.6 cooled 6 melts of about 100 atoms (starting temperature 2200 to 2800 K) at 51 to 150 K/ps, with its pressure corrected to DFT's, to 45% of their starting temperature, and then to 300 K in a few ps. VASP, in r²SCAN+rVV10 without spin, then relaxed each glass's atoms and volume at 0 K. Springs kept the hot anions from pairing. So fast a quench leaves more disorder than a real glass has, and the composition may really crystallise or unmix.", "cell": "Number 2 of 6. One cell's values scatter about the glass's.", "atoms_in_the_cell": {"Ge": 6, "O": 60, "W": 6, "Zn": 30}, "structure": {"method": "A learned potential's quench, last relaxed in r²SCAN+rVV10 by our DFT code.", "cubic_cell_side_angstrom": 10.944, "positions_angstrom": {"Ge": [[9.65, 2.69, 7.35], [9.31, 10.59, 10.05], [10.83, 5.41, 1.21], [8.86, 0.1, 5.73], [2.11, 1.82, 5.42], [6.33, 5.14, 10.32]], "O": [[8.53, 3.51, 4.11], [2.66, 3.71, 9.6], [10.78, 2.46, 8.6], [4.09, 2.06, 0.87], [6.16, 6.11, 2.63], [5.71, 9.62, 4.1], [7.94, 0.39, 4.23], [7.16, 3.61, 10.27], [6.27, 9.0, 1.48], [7.21, 8.14, 6.27], [2.41, 10.23, 8.54], [10.38, 4.18, 0.01], [9.91, 1.5, 6.05], [0.87, 5.06, 7.88], [1.73, 0.13, 5.29], [7.15, 6.61, 10.8], [4.57, 6.97, 4.97], [8.56, 5.03, 1.67], [6.81, 0.57, 1.97], [5.07, 2.71, 8.15], [0.7, 0.06, 2.64], [10.25, 6.82, 5.82], [1.22, 3.08, 4.64], [9.79, 4.25, 6.45], [9.9, 9.68, 5.5], [5.75, 5.66, 8.72], [0.18, 7.6, 8.32], [9.93, 10.4, 0.75], [9.45, 1.99, 1.71], [4.55, 10.54, 6.86], [2.21, 1.98, 7.21], [5.46, 0.72, 9.77], [0.86, 1.25, 10.7], [3.62, 7.21, 10.48], [1.67, 5.49, 1.12], [3.93, 9.93, 0.39], [10.2, 6.97, 0.69], [1.16, 2.66, 1.97], [1.32, 8.81, 0.22], [3.13, 7.13, 7.68], [6.45, 3.45, 2.81], [7.91, 2.73, 7.51], [3.85, 2.09, 5.09], [8.12, 6.13, 4.41], [8.46, 1.17, 9.97], [10.55, 10.44, 8.82], [1.79, 5.88, 4.96], [7.62, 10.73, 6.95], [10.9, 5.06, 3.0], [4.88, 4.85, 0.33], [2.24, 8.42, 5.57], [8.39, 9.03, 9.77], [3.74, 4.58, 3.13], [6.1, 4.65, 5.62], [3.56, 4.86, 6.46], [8.39, 8.86, 3.2], [0.28, 8.33, 3.24], [3.27, 7.88, 2.34], [8.99, 5.98, 8.49], [5.72, 8.81, 8.97]], "W": [[7.5, 5.01, 3.05], [3.01, 6.8, 5.9], [0.2, 1.27, 1.47], [10.48, 6.16, 7.5], [3.02, 8.46, 0.68], [6.96, 9.88, 2.88]], "Zn": [[0.3, 6.69, 4.04], [8.96, 6.91, 10.21], [10.53, 8.75, 1.56], [5.29, 0.59, 0.75], [0.87, 3.28, 10.09], [1.07, 0.85, 8.57], [7.86, 1.96, 3.01], [4.78, 3.49, 1.82], [6.06, 9.81, 5.99], [1.87, 4.21, 2.95], [8.81, 2.95, 0.04], [5.26, 4.42, 7.4], [6.85, 1.87, 8.97], [2.69, 9.98, 6.61], [0.98, 9.08, 9.18], [7.8, 3.86, 5.91], [4.19, 2.44, 9.94], [4.45, 1.49, 6.87], [6.46, 6.56, 5.56], [4.32, 6.42, 2.97], [4.37, 3.95, 4.83], [3.04, 5.21, 10.78], [0.61, 9.83, 4.33], [4.41, 10.32, 8.91], [8.86, 8.06, 5.01], [4.68, 7.25, 8.74], [10.38, 3.72, 4.52], [6.59, 8.48, 10.66], [2.39, 3.89, 7.66], [7.52, 9.01, 8.01]]}}, "density": {"method": "The volume that VASP's r²SCAN+rVV10 gave after the learned potential's quench.", "known_error": "It was 4% from the measured density (root mean square) in 45 oxide glasses and dense films.", "g_per_cm3": 5.65}, "thermal_conductivity": {"method": "Calculated by the harmonic theory of Allen and Feldman, in r²SCAN+rVV10 without spin, by our plane-wave PAW DFT code. That relaxed the cell's atoms again at its volume, to 0.003 eV/Å, and found its force constants by perturbation theory, at 500 eV and Γ. They were interpolated to 4×4×4 wavevectors, with the long-ranged forces of the Born charges. A mode's diffusivity sums its couplings to the others by the heat flux, and we gave that sum's delta function a Gaussian's standard deviation of 0.93 meV, which is four spacings of the lower half of the modes. The modes have Bose–Einstein statistics, and the structure is frozen at every temperature. Anharmonicity, the long free paths of sound waves, any electrons' heat and a film's interfaces are left out.", "known_error": "It usually reads low, and it failed its check on films. For about 55 bulk oxide glasses at room temperature, it gave a median 0.8 of the measured value, and 0.65 to 1.1 for eight in ten. About a quarter of those were measured as diffusivities, which we multiplied by our own heat capacities. For 19 oxide and nitride films the median was 0.8 too, but that range was 0.5 to 1.6, and it predicted the changes between one laboratory's films no better than assuming none. In–Zn and In–Ga–Zn oxides read 0.45 to 0.75, and no oxide of Hf or Zr could be checked. Other temperatures are nearly unchecked, and the cold values can be much lower still, as Si₃N₄'s was at 100 K.", "at_300_k_w_per_m_k": 0.639, "along_x_y_and_z_at_300_k_w_per_m_k": [0.65, 0.652, 0.615], "by_temperature_w_per_m_k": {"100 K": 0.409, "150 K": 0.508, "200 K": 0.569, "250 K": 0.61, "300 K": 0.639, "400 K": 0.675, "500 K": 0.696, "600 K": 0.709}}, "dielectric_response": {"method": "Perturbation theory in r²SCAN+rVV10 by our DFT code, on a shifted 2×2×2 mesh, with the ions' part from the harmonic modes at Γ. One soft mode can dominate that part in a cell.", "known_error": "These weren't themselves checked against measurements. In 356 oxide cells both constants were a median 2% above those of a method in VASP, whose static constant erred by about 25% against measured oxides. That one was 1.6 to 1.8 times too high for five of nine films with much La or Zr, and only 0.4 to 0.6 of the four highest measured constants, those of Nb₂O₅, SrTa₂O₆, LaLuO₃ and a bismuth borate.", "electronic_dielectric_constant": 3.74, "static_dielectric_constant": 12.3, "mean_born_charges_e": {"Ge": 3.32, "O": -1.91, "W": 4.77, "Zn": 2.2}}, "notes_on_the_results": {"remarks": ["1 of the 6 melts showed Bragg peaks at first, and ended amorphous only when cooled again, faster."]}, "run_times": ["r²SCAN+rVV10 relaxation, perturbation theory with a field and Allen–Feldman sums in our DFT code (102 atoms): 609 s on 16 vCPUs (AMD EPYC)."]}